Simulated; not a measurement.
{"material": "amorphous Si₅₆Al₃₆Ba₈ oxynitride with 7% N", "family": "silicate glasses and oxynitrides", "design": {"base": "Si", "second": "Al", "second_percent": 36, "third": "Ba", "third_percent": 8, "fourth": null, "fourth_percent": 0, "nitrogen": 7}, "nominal_atomic_percent": {"Al": 13.43, "Ba": 2.98, "N": 4.39, "O": 58.31, "Si": 20.89}, "method": "One cell of this glass, which learned potentials quenched from the melt and DFT then relaxed. One cell's values scatter about the glass's. Springs kept the hot anions from pairing. So fast a quench leaves more disorder than a real glass has, and the composition may really crystallise or unmix. VASP then calculated the cells in r²SCAN+rVV10 at one k-point, without spin. A cell counts as relaxed if no force is over 0.15 eV/Å. A learned potential proposes how the ions follow a strain or a field, and directions in which it slides are pinned. That can leave one cell's modulus a fifth too high. The moduli are Voigt's averages, an upper bound. Neighbours are counted within 1.32 times the cation's usual distance to its three nearest anions, and their means are over the cations. The mean bond length averages each kind of bond's median. The formation energy is from the elements' crystals and molecules, whose runs had their own cutoff and k-meshes, with no correction. The electrons' responses are plain r²SCAN's. The spectrum is of independent electrons on a finer mesh, with the empty bands raised by HSE06's shift. Tauc's line is fitted where α is 30,000 to 200,000 per cm, and no gap is given where it ends well below the cells' lowest transitions. The index is at 633 nm, from ε∞ in a finite field, with that spectrum's dispersion.", "check_against_measurements": {"summary": "Against measurements on dense films and bulk glasses of oxides and oxynitrides, this method's mean error, and its root-mean-square error in a change, were: density 1% low and 5% (45 cases); Young's modulus 18% low and 21% (29 cases); index 1% high and 3% (34 cases); dielectric constant κ 3% low and 37% (76 cases); Tauc gap 13% low and 23% (31 cases, and 1 with no value). Over amorphous materials of all sorts, they were 1% high and 2% for 50 bond lengths, and 1% high and 13% for 53 coordination numbers. No formation energy or thermal conductivity was compared.", "properties": {"density": {"bar": "met", "least_change_taken_as_resolved": "12%"}, "Young's modulus": {"bar": "missed, with an error in a change of 21% (23% among films), against a bar of 11% and 64% for predicting no change", "least_change_taken_as_resolved": "26%"}, "refractive index": {"bar": "missed, with an error in a change of 4.1% among films, against a bar of 3.5% and 19% for predicting no change", "least_change_taken_as_resolved": "7%"}, "dielectric constant κ": {"bar": "missed, with an error in a change of 37% (45% among films), against a bar of 15% and 90% for predicting no change", "least_change_taken_as_resolved": "45%"}, "Tauc gap": {"bar": "missed, with an error in a change of 23%, against a bar of 9% and 39% for predicting no change", "least_change_taken_as_resolved": "26%"}, "mean bond length": {"bar": "missed, with an error in a change of 2.7% among films, against a bar of 2% and 22% for predicting no change", "least_change_taken_as_resolved": "4%"}, "mean coordination number": {"bar": "missed, with an error in a change of 13% (15% among films), against a bar of 10% and 69% for predicting no change", "least_change_taken_as_resolved": "17%"}}}, "atoms_in_the_cell": {"Al": 14, "Ba": 3, "N": 4, "O": 60, "Si": 21}, "density_g_per_cm3": 2.847, "youngs_modulus_gpa": 75.999, "mean_coordination": 4.289, "mean_bond_length_angstrom": 1.864, "formation_energy_ev_per_atom": -2.926, "bulk_modulus_gpa": 45.617, "shear_modulus_gpa": 31.088, "failures": [], "structure_from_the_learned_potential": {"cubic_cell_side_angstrom": 11.193, "positions_angstrom": {"Al": [[7.819, 4.175, 5.727], [1.275, 10.436, 8.295], [8.478, 0.112, 10.597], [1.325, 3.806, 0.837], [8.909, 8.174, 10.066], [3.972, 6.969, 4.658], [7.804, 0.598, 2.636], [0.761, 6.231, 5.988], [9.644, 1.93, 8.679], [9.701, 5.002, 11.077], [2.222, 9.728, 3.499], [3.392, 0.394, 6.153], [7.844, 4.508, 8.686], [7.293, 6.393, 0.014]], "Ba": [[5.034, 2.89, 3.114], [4.543, 4.136, 9.915], [9.588, 6.93, 2.89]], "N": [[6.854, 0.716, 9.799], [8.923, 9.409, 6.296], [7.132, 5.073, 7.16], [3.944, 4.256, 7.168]], "O": [[5.444, 2.429, 8.076], [9.179, 9.777, 10.472], [10.974, 9.759, 7.531], [9.285, 0.528, 7.79], [8.154, 8.64, 3.727], [9.58, 4.677, 9.154], [9.352, 11.056, 2.865], [5.747, 9.003, 1.661], [5.971, 7.054, 8.308], [0.914, 0.175, 9.648], [7.604, 0.583, 0.883], [7.813, 2.332, 2.948], [7.388, 7.361, 5.912], [7.073, 5.033, 10.168], [0.097, 4.87, 0.35], [3.359, 6.528, 8.539], [9.46, 7.694, 8.499], [1.614, 3.415, 2.552], [5.007, 0.036, 0.63], [10.294, 3.249, 3.314], [5.288, 7.445, 3.676], [8.213, 4.637, 4.036], [6.783, 0.6, 7.023], [11.09, 11.164, 0.857], [0.558, 9.692, 2.943], [2.221, 11.036, 4.817], [7.991, 2.677, 8.487], [1.555, 6.737, 1.882], [6.218, 3.268, 5.543], [8.82, 4.394, 1.395], [6.385, 9.711, 5.51], [4.148, 6.933, 1.25], [1.082, 2.373, 5.042], [2.752, 4.854, 0.439], [0.475, 5.187, 7.315], [3.256, 5.625, 3.72], [2.281, 7.388, 10.668], [1.759, 0.512, 7.014], [9.42, 3.961, 6.522], [2.503, 6.541, 6.1], [11.04, 2.768, 8.196], [10.805, 7.491, 6.144], [5.629, 2.541, 0.483], [9.072, 6.714, 11.15], [0.617, 6.018, 4.232], [1.09, 2.264, 0.053], [6.112, 0.149, 3.003], [4.106, 1.898, 5.753], [2.529, 8.009, 3.995], [4.479, 8.563, 9.795], [2.204, 9.006, 8.523], [4.879, 6.57, 6.176], [9.827, 1.357, 10.344], [10.706, 0.274, 5.55], [6.667, 6.52, 1.591], [3.641, 10.279, 2.692], [6.469, 9.551, 8.242], [0.522, 1.042, 3.09], [4.397, 10.487, 6.944], [7.077, 7.991, 10.328]], "Si": [[6.771, 1.527, 8.357], [5.109, 10.434, 2.059], [6.152, 1.082, 0.12], [3.586, 5.825, 7.084], [7.711, 8.809, 5.211], [9.994, 8.366, 7.163], [5.46, 7.475, 2.095], [2.689, 6.459, 0.734], [10.893, 10.982, 2.449], [1.926, 6.49, 3.431], [4.941, 3.06, 6.584], [6.0, 10.378, 6.92], [8.77, 3.639, 2.852], [5.954, 8.378, 9.197], [0.246, 0.976, 10.842], [3.035, 7.928, 9.343], [0.573, 2.619, 3.465], [9.836, 10.74, 6.701], [1.019, 0.816, 5.506], [10.502, 4.2, 7.708], [6.434, 6.51, 6.867]]}}, "structure_relaxed_by_dft": {"cubic_cell_side_angstrom": 11.18, "positions_angstrom": {"Al": [[7.831, 4.179, 5.695], [1.273, 10.414, 8.282], [8.448, 0.108, 10.61], [1.348, 3.792, 0.84], [8.893, 8.158, 10.064], [3.966, 6.967, 4.65], [7.757, 0.628, 2.645], [0.759, 6.212, 5.985], [9.643, 1.918, 8.705], [9.719, 4.989, 11.044], [2.202, 9.704, 3.503], [3.388, 0.388, 6.149], [7.827, 4.495, 8.674], [7.285, 6.353, 0.013]], "Ba": [[4.96, 2.999, 3.073], [4.485, 4.098, 9.838], [9.592, 6.96, 2.855]], "N": [[6.838, 0.722, 9.786], [8.909, 9.407, 6.274], [7.127, 5.049, 7.14], [3.925, 4.238, 7.112]], "O": [[5.456, 2.427, 8.025], [9.145, 9.752, 10.521], [10.969, 9.736, 7.502], [9.283, 0.507, 7.83], [8.128, 8.648, 3.702], [9.57, 4.669, 9.143], [9.321, 11.095, 2.883], [5.76, 9.016, 1.654], [5.961, 7.044, 8.281], [0.895, 0.154, 9.644], [7.564, 0.598, 0.893], [7.781, 2.365, 2.93], [7.393, 7.346, 5.898], [7.031, 5.011, 10.14], [0.133, 4.857, 0.324], [3.354, 6.505, 8.52], [9.434, 7.701, 8.487], [1.635, 3.402, 2.555], [4.97, 0.053, 0.619], [10.287, 3.236, 3.275], [5.285, 7.435, 3.671], [8.24, 4.667, 4.014], [6.808, 0.591, 7.003], [11.103, 11.126, 0.898], [0.518, 9.667, 2.997], [2.216, 11.008, 4.82], [8.0, 2.671, 8.478], [1.56, 6.713, 1.883], [6.222, 3.28, 5.494], [8.823, 4.395, 1.361], [6.354, 9.684, 5.511], [4.158, 6.942, 1.242], [1.083, 2.396, 5.054], [2.785, 4.833, 0.466], [0.501, 5.185, 7.334], [3.269, 5.604, 3.717], [2.272, 7.36, 10.656], [1.752, 0.513, 7.01], [9.434, 3.966, 6.493], [2.5, 6.549, 6.083], [11.029, 2.759, 8.199], [10.764, 7.452, 6.124], [5.597, 2.563, 0.466], [9.066, 6.686, 11.118], [0.617, 5.974, 4.231], [1.09, 2.241, 0.079], [6.066, 0.175, 3.001], [4.11, 1.88, 5.719], [2.516, 7.985, 3.987], [4.474, 8.532, 9.785], [2.195, 8.981, 8.51], [4.877, 6.559, 6.157], [9.814, 1.341, 10.372], [10.673, 0.312, 5.56], [6.672, 6.518, 1.593], [3.609, 10.234, 2.668], [6.48, 9.536, 8.243], [0.537, 1.029, 3.141], [4.395, 10.492, 6.976], [7.066, 7.955, 10.319]], "Si": [[6.778, 1.527, 8.337], [5.08, 10.437, 2.049], [6.123, 1.098, 0.113], [3.582, 5.814, 7.057], [7.692, 8.798, 5.194], [9.97, 8.353, 7.14], [5.471, 7.489, 2.09], [2.701, 6.443, 0.74], [10.865, 10.972, 2.489], [1.923, 6.455, 3.432], [4.942, 3.056, 6.535], [6.0, 10.364, 6.924], [8.761, 3.651, 2.828], [5.953, 8.355, 9.186], [0.245, 0.949, 10.858], [3.03, 7.902, 9.33], [0.579, 2.624, 3.474], [9.818, 10.734, 6.704], [1.011, 0.827, 5.493], [10.501, 4.194, 7.698], [6.434, 6.489, 6.847]]}}, "run_times": ["melt and quench on the learned potential PET-MAD-S 1.6 (with VASP's single points, to correct its pressure), 6 runs (99 to 102 atoms): 7,071 to 8,242 s each on 4 vCPUs (AMD EPYC).", "r²SCAN+rVV10 relaxation in VASP, 6 runs (99 to 102 atoms): 529 to 771 s each on 16 vCPUs (AMD EPYC, Intel Xeon).", "r²SCAN response to a field in VASP, 4 runs (99 to 102 atoms): 1,437 to 3,379 s each on 16 vCPUs (AMD EPYC).", "r²SCAN+rVV10 force constants in VASP, 4 runs (99 to 102 atoms): 777 to 929 s each on 16 vCPUs (AMD EPYC).", "r²SCAN+rVV10 elastic constants in VASP, 6 runs (99 to 102 atoms): 677 to 1,478 s each on 16 vCPUs (AMD EPYC, Intel Xeon).", "HSE06 levels in VASP, 4 runs (99 to 102 atoms): 150 to 272 s each on 16 vCPUs (AMD EPYC, Intel Xeon).", "r²SCAN optical spectrum in VASP, 4 runs (99 to 102 atoms): 458 to 733 s each on 16 vCPUs (AMD EPYC, Intel Xeon)."]}